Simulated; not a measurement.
{"formula": "Rh2P", "space_group": "Fm-3m", "property": "surface energy and work function", "of": {"face": "(1 1 0)", "termination": "Rh2P, with Rh2P at 1.95 Å beneath it as cut"}, "method": {"name": "r²SCAN on a slab", "program": "dft", "known_error": "In our r²SCAN tests, work functions were 0.2 eV too low on average and up to 0.7 (37 faces of 16 crystals), and five elements' mean surface energies within 21% of measurement; compounds' are untested."}, "notes": ["The surface stress is rough: in our test on one face of a metal, it went from 0.8 to 1.9 N/m with the mesh and the thickness.", "The cut breaks 18.7 Rh–P (2.38 Å) and 18.7 Rh–Rh (2.75 Å) bonds per nm², for the two new faces together.", "The slab is bare and stoichiometric. A learned potential (PET-OMat) chose its cut and starting positions, from which r²SCAN relaxed it. A reconstruction may have been missed, and no other thickness was tried."], "values": {"surface_energy_J_per_m2": 1.85, "work_function_eV": 4.8, "tensile_surface_stress_averaged_over_directions_N_per_m": 2.6, "outer_atoms_move_out_from_slab_middle_A": {"Rh": -0.06, "P": -0.06}}, "structure": {"cell": {"a": 5.507}, "sites": [["Rh", "8c", 0.25, 0.25, 0.25], ["P", "4a", 0, 0, 0]], "relaxed_in": "r²SCAN", "starting_structure": "a measured one from the Crystallography Open Database", "slab": {"atoms": 24, "thickness_A": 15.6, "surface_cell": {"a": 3.89, "b": 5.51, "gamma": 90.0}}}, "ground_state": {"method": "r²SCAN", "program": "dft", "energy_above_hull_meV_per_atom": 0, "magnetic_order": "none"}, "run_times": {"this_property": ["The learned potential PET-OMat, first guess at the structure, which DFT may not use (3 atoms): 7 s on 4 vCPUs (Intel Xeon).", "The learned potential PET-OMat, screening and relaxations of candidate slabs, 3 runs (at most 112 atoms): from 28 s (1 face) to 54 s (7 faces) on 16 vCPUs (AMD EPYC), summing to 1.9 min.", "r²SCAN relaxation in a fixed cell, 4 runs (cell with vacuum): from 11 s (15 atoms, 100 k-points, 5 steps) to 34 s (24 atoms, 70 k-points, 5 steps) on 16 vCPUs (AMD EPYC), summing to 95 s.", "r²SCAN single point, 4 runs: from 23 s (3 atoms, 4,116 k-points) to 49 s (6 atoms, 2,400 k-points) on 4 vCPUs (AMD EPYC), summing to 2.4 min.", "r²SCAN single point, 3 runs (cell with vacuum): from 22 s (24 atoms, 140 k-points) to 33 s (36 atoms, 100 k-points) on 16 vCPUs (AMD EPYC), summing to 83 s.", "Together these used 87 vCPU-minutes.", "These runs were for 4 cuts of its faces together."]}}